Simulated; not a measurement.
{"formula": "La8NiIr3Au4", "space_group": "R-3m", "property": "orbital make-up of the electronic states", "method": {"name": "r²SCAN, with Löwdin's projections of the states", "program": "our DFT code", "known_error": "In our tests on 61 crystals, our DFT code and VASP agreed within 0.05 eV on a centre and 1 point on a share nine times in ten, but another choice of orbitals often changes a share by 10 to 60% of itself, and typically moves a centre by 0.1 eV, or by 0.3 for an early metal's d and 0.7 for a metal's p."}, "notes": ["Our DFT code projects the states on free atoms' orbitals, made orthogonal by Löwdin's method, and our own script averages over energy, so counts and shares are approximate.", "A shell's centre is the mean energy of the middle 80% of its filled states, over all its element's atoms, and its marks are the means around their 10% and 90% points. Its count includes its share of the bonds, so a formally empty shell has one too.", "Energies are from the Fermi level, and states are counted down to −12 eV, or −17 for La 5d. A shell may have gaps between its marks, so its centre is a mean and needn't be a level. Weight in a distant band can pull a mark far out, and the centre too.", "Densities of states are of both spins, and are converged to about 5%, except beside narrow peaks and in dips. Those at the Fermi level are averaged over about 0.1 eV, so beside a steep edge they take in its tail.", "The rest of the states lies in shells that aren't named, such as most elements' outer s, or in no orbital, as between the atoms. Most metals' empty p shells aren't projected on, so their neighbours' counts and shares take in part of that weight.", "The d shell of La is wide enough to take in part of the neighbours' states, so its weight in the filled states and at the Fermi level can be too high.", "The f shell of La is empty in the free atom, so its count is mixed in from other states, and its weight in the filled states and at the Fermi level depends much on the projection.", "These states are calculated without spin–orbit coupling, which would split Au 5d and Ir 5d."], "structure": {"cell": {"a": 8.44, "c": 21.617}, "sites": [["La", "6c", 0, 0, 0.26], ["La", "18h", 0.1654, 0.8346, 0.5936], ["Ni", "3a", 0, 0, 0], ["Ir", "9e", 0.5, 0, 0], ["Au", "3b", 0, 0, 0.5], ["Au", "9d", 0.5, 0, 0.5]], "relaxed_in": "r²SCAN", "starting_structure": "a calculated one from the Alexandria database"}, "values": {"filled_shells": {"La 5d": {"electrons_per_atom": 2.1, "centre_eV": -2.5, "lower_mark_eV": -4.8, "upper_mark_eV": -0.4}, "La 4f": {"electrons_per_atom": 0.2, "centre_eV": -2.15, "lower_mark_eV": -4.0, "upper_mark_eV": -0.4}, "Ni 3d": {"electrons_per_atom": 8.9, "centre_eV": -1.83, "lower_mark_eV": -2.1, "upper_mark_eV": -1.7}, "Ir 5d": {"electrons_per_atom": 8.0, "centre_eV": -2.59, "lower_mark_eV": -3.2, "upper_mark_eV": -2.1}, "Au 5d": {"electrons_per_atom": 9.6, "centre_eV": -4.98, "lower_mark_eV": -5.2, "upper_mark_eV": -4.6}}, "states_at_the_fermi_level_per_eV_per_atom": 0.53, "mean_states_per_eV_per_atom_in_ranges_from_the_fermi_level": {"−1.5 to 0 eV": 0.37, "−0.3 to 0 eV": 0.43, "0 to 0.3 eV": 0.6, "0 to 1.5 eV": 1.1}, "shares_at_the_fermi_level_percent": {"La 5d": 54, "La 4f": 7, "Ir 5d": 3, "Au 5d": 1, "Ni 3d": 1, "the rest": 33}, "states_at_the_fermi_level_per_eV_per_atom_of_its_element": {"La 5d": 0.58, "La 4f": 0.07, "Ni 3d": 0.11, "Ir 5d": 0.082, "Au 5d": 0.029}}, "ground_state": {"method": "r²SCAN", "program": "our DFT code", "energy_above_hull_meV_per_atom": 52, "magnetic_order": "none"}, "notes_on_the_results": {"notes": ["Within 1.5 eV of the Fermi level the density of states, per eV and atom and averaged over about 0.1 eV, is highest (1.88) at +1.00 eV. Within 1.5 eV of the Fermi level it is lowest (0.081) at the lower end of that range."]}, "run_times": {"this_property": ["Our DFT code, r²SCAN single point with density of states (16 atoms, 5×5×5 k-mesh, 10×10×10 k-mesh for the density of states): 80 s on 16 vCPUs (Intel Xeon)."]}}